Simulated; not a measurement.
{"material": "amorphous Sc₀.₈Ta₀.₂O₁.₇ on InSb", "family": "amorphous insulators on silicon, germanium and other cubic channels", "design": {"channel": "InSb", "host": "Sc", "guest": "Ta", "share": 0.2, "nitrogen": 0}, "what": "one periodic stack of amorphous Sc₀.₈Ta₀.₂O₁.₇ and InSb(001), with two interfaces", "formula": "In48Sc53Ta13O124Sb40", "method": "A stack is periodic, with two abrupt interfaces on InSb(001), and has no native oxide, interlayer, hydrogen or fixed charge. Both of the channel's faces end in In. The insulator has just enough extra anions to take the electrons of the faces' cut bonds. The insulator was melted and quenched between the faces by the learned potential PET-MAD, with every mass set to 25 u, under restraints that keep the channel whole, its back bonds free of anions, the anions apart and the film unpolarised. Then r²SCAN relaxed it for up to about eight steps at one k-point, with the channel's inner planes held, and lined up the two sides by the potentials at their atoms. The insulator's edges are medians over 6 cells of the glass alone, which PET-MAD quenched and r²SCAN relaxed. They are from PBE0 with 1/ε∞ of exact exchange, in one snapshot of PET-MAD's zero-point and 300 K vibrations. The channel's edges are HSE06's at r²SCAN's lattice, with the valence edge raised as spin–orbit coupling raises r²SCAN's. The code is our DFT code, but for the channel's lattice and spin–orbit shift and the glass's ε∞, which are VASP's.", "check_against_measurements": {"summary": "This method failed its check, against internal photoemission from one group on 12 channels and photoemission from seven groups on silicon. Between channels, a change in the insulator's conduction edge over the channel's valence edge was 0.68 eV off (root mean square), where 0.5 was allowed and predicting no change gives 0.70. A change of insulator was 0.69 eV off for electrons, against 0.64, and 0.87 for holes, against 0.92. Without silica, both were about twice as far off as predicting no change. Against internal photoemission, the conduction edges of insulators other than silica lay 0.5 eV too low on silicon, on average, and 0.5 eV too high on germanium. Barriers for holes were 0.7 eV too high on average, and Al₂O₃'s and HfO₂'s on silicon 0.9 to 2.3 eV too high. Nine of the alloy channels weren't compared, SiGe among them. The channel's gap, which the barrier for electrons subtracts, is unchecked, as are the density, the permittivity and the bonds.", "properties": {}}, "caveats": ["The potential feels no long-range field, and it sets where the ions near the interface end up, and so the interface's dipole. Melting eight pairs again in r²SCAN moved their mean barriers by up to 0.7 eV, and the standard errors leave that out.", "A stack has a gap if r²SCAN gives it over 0.3 eV at its one k-point. The others are averaged in, and the mean is unsound if they are the majority.", "By our own rule, a cell is partly crystallised if its cations' strongest Bragg peak is over half a perfect crystal's. Glassy ones have 0.15 to 0.4 of it, and some lie between.", "The hybrid's gaps of these glasses can miss those of real films by about 2 eV either way. Silica's is 9.9 eV against a measured 8.9 (Afanas'ev and Stesmans, 2000)."], "caution": "Some of these results are doubtful; see the notes after them.", "this_stack": {"electron_barrier_ev": 3.124, "hole_barrier_ev": 2.638, "r2scan_gap_at_one_k_point_ev": 0.991}, "mean_of_all_stacks": {"electron_barrier_ev": 3.161, "hole_barrier_ev": 2.598, "percent_with_a_gap": 100.0}, "partly_crystallised": false, "strongest_bragg_peak_of_the_cations": 0.186, "mean_atom_of_the_channel_faces": {"bonds_to_insulator_anions": 2.25, "bonds_to_insulator_cations": 0.375, "bonds_along_the_face": 0.0, "share_with_under_four_bonds": 0.125}, "largest_force_left_ev_angstrom": 0.044, "quench_ps": 13.8, "structure_from_learned_potential": {"lattice_angstrom": [[13.113, 0.0, 0.0], [0.0, 13.113, 0.0], [0.0, 0.0, 34.889]], "sites_fractional": [["In", 0.0143, 0.0224, 0.4785], ["In", 0.2255, 0.2111, 0.4739], ["In", 0.9482, 0.4424, 0.471], ["In", 0.2429, 0.748, 0.4739], ["In", 0.4668, 0.955, 0.4689], ["In", 0.7512, 0.2464, 0.479], ["In", 0.5462, 0.5521, 0.4582], ["In", 0.7429, 0.7398, 0.4611], ["Sb", 0.1199, 0.3627, 0.4247], ["Sb", 0.3718, 0.1144, 0.4264], ["Sb", 0.12, 0.8779, 0.4273], ["Sb", 0.3715, 0.6313, 0.4221], ["Sb", 0.6327, 0.3736, 0.4268], ["Sb", 0.8765, 0.1258, 0.4282], ["Sb", 0.6217, 0.8769, 0.4203], ["Sb", 0.8808, 0.6105, 0.424], ["In", 0.996, 0.2438, 0.3762], ["In", 0.2456, 0.9955, 0.3771], ["In", 0.0028, 0.7511, 0.3775], ["In", 0.248, 0.4951, 0.3772], ["In", 0.4991, 0.2504, 0.379], ["In", 0.7546, 0.0045, 0.3771], ["In", 0.4986, 0.7491, 0.3744], ["In", 0.7484, 0.4972, 0.3756], ["Sb", 0.125, 0.125, 0.3289], ["Sb", 0.375, 0.375, 0.3289], ["Sb", 0.125, 0.625, 0.3289], ["Sb", 0.375, 0.875, 0.3289], ["Sb", 0.625, 0.125, 0.3289], ["Sb", 0.875, 0.375, 0.3289], ["Sb", 0.625, 0.625, 0.3289], ["Sb", 0.875, 0.875, 0.3289], ["In", 0.0, 0.0, 0.2819], ["In", 0.25, 0.25, 0.2819], ["In", 0.0, 0.5, 0.2819], ["In", 0.25, 0.75, 0.2819], ["In", 0.5, 0.0, 0.2819], ["In", 0.75, 0.25, 0.2819], ["In", 0.5, 0.5, 0.2819], ["In", 0.75, 0.75, 0.2819], ["Sb", 0.125, 0.375, 0.2349], ["Sb", 0.375, 0.125, 0.2349], ["Sb", 0.125, 0.875, 0.2349], ["Sb", 0.375, 0.625, 0.2349], ["Sb", 0.625, 0.375, 0.2349], ["Sb", 0.875, 0.125, 0.2349], ["Sb", 0.625, 0.875, 0.2349], ["Sb", 0.875, 0.625, 0.2349], ["In", 0.0, 0.25, 0.1879], ["In", 0.25, 0.0, 0.1879], ["In", 0.0, 0.75, 0.1879], ["In", 0.25, 0.5, 0.1879], ["In", 0.5, 0.25, 0.1879], ["In", 0.75, 0.0, 0.1879], ["In", 0.5, 0.75, 0.1879], ["In", 0.75, 0.5, 0.1879], ["Sb", 0.125, 0.125, 0.1409], ["Sb", 0.375, 0.375, 0.1409], ["Sb", 0.125, 0.625, 0.1409], ["Sb", 0.375, 0.875, 0.1409], ["Sb", 0.625, 0.125, 0.1409], ["Sb", 0.875, 0.375, 0.1409], ["Sb", 0.625, 0.625, 0.1409], ["Sb", 0.875, 0.875, 0.1409], ["In", 0.9923, 0.0077, 0.0944], ["In", 0.2395, 0.2615, 0.0925], ["In", 0.0016, 0.5039, 0.0891], ["In", 0.2658, 0.7355, 0.0931], ["In", 0.4971, 0.0006, 0.0909], ["In", 0.7554, 0.244, 0.0944], ["In", 0.4949, 0.5038, 0.0938], ["In", 0.7411, 0.7621, 0.0934], ["Sb", 0.1288, 0.3838, 0.0361], ["Sb", 0.3784, 0.1504, 0.0475], ["Sb", 0.1409, 0.8866, 0.0557], ["Sb", 0.3749, 0.6061, 0.0387], ["Sb", 0.6315, 0.3794, 0.053], ["Sb", 0.8664, 0.121, 0.0426], ["Sb", 0.6116, 0.8664, 0.0422], ["Sb", 0.8724, 0.646, 0.0435], ["In", 0.9933, 0.2475, 0.9953], ["In", 0.2299, 0.0427, 0.0094], ["In", 0.996, 0.801, 0.0083], ["In", 0.2803, 0.4629, 0.9774], ["In", 0.5085, 0.2779, 0.9993], ["In", 0.7009, 0.0291, 0.9984], ["In", 0.5403, 0.6864, 0.9921], ["In", 0.7414, 0.5074, 0.0043], ["O", 0.2728, 0.716, 0.8029], ["O", 0.8107, 0.7433, 0.8872], ["Sc", 0.5386, 0.6709, 0.8462], ["O", 0.8058, 0.5601, 0.9296], ["Sc", 0.6913, 0.6912, 0.546], ["O", 0.3884, 0.1186, 0.7324], ["O", 0.1139, 0.0226, 0.6018], ["O", 0.2856, 0.577, 0.934], ["O", 0.5801, 0.9147, 0.6639], ["O", 0.8616, 0.9791, 0.6072], ["O", 0.9078, 0.2866, 0.7778], ["Sc", 0.2289, 0.6088, 0.6832], ["O", 0.5396, 0.2782, 0.9324], ["O", 0.7262, 0.1618, 0.7931], ["Ta", 0.4824, 0.0342, 0.7582], ["O", 0.5276, 0.3402, 0.6664], ["Ta", 0.3876, 0.3906, 0.649], ["Sc", 0.0139, 0.0846, 0.8636], ["O", 0.5784, 0.135, 0.9924], ["O", 0.6373, 0.1489, 0.4908], ["O", 0.9524, 0.43, 0.6066], ["Sc", 0.4547, 0.3673, 0.8285], ["O", 0.2393, 0.4806, 0.5608], ["Ta", 0.9087, 0.1929, 0.674], ["Sc", 0.1913, 0.4495, 0.5089], ["Sc", 0.2849, 0.034, 0.604], ["O", 0.9712, 0.2959, 0.9367], ["O", 0.7424, 0.8063, 0.59], ["Sc", 0.4584, 0.6312, 0.6983], ["O", 0.0043, 0.2947, 0.6732], ["Sc", 0.1026, 0.1549, 0.5647], ["O", 0.6792, 0.6374, 0.8111], ["Ta", 0.8878, 0.1588, 0.7967], ["Sc", 0.6536, 0.4292, 0.6814], ["O", 0.2267, 0.5935, 0.497], ["Ta", 0.5218, 0.0076, 0.6308], ["O", 0.4483, 0.9406, 0.8957], ["O", 0.131, 0.7246, 0.6702], ["O", 0.3336, 0.6487, 0.7329], ["O", 0.1212, 0.5091, 0.6596], ["Sc", 0.8442, 0.8917, 0.5519], ["Sc", 0.2968, 0.9903, 0.9031], ["Sc", 0.7188, 0.0766, 0.7316], ["Ta", 0.1951, 0.7704, 0.8432], ["Sc", 0.2161, 0.3728, 0.813], ["Sc", 0.8282, 0.379, 0.7369], ["O", 0.7125, 0.5687, 0.6614], ["O", 0.1661, 0.4388, 0.865], ["O", 0.2538, 0.4142, 0.757], ["O", 0.6126, 0.572, 0.8914], ["Sc", 0.4399, 0.9389, 0.838], ["O", 0.568, 0.5344, 0.7198], ["O", 0.4385, 0.3061, 0.5998], ["O", 0.4055, 0.9207, 0.7709], ["O", 0.8546, 0.0348, 0.7628], ["Sc", 0.8411, 0.1962, 0.9111], ["Sc", 0.639, 0.8305, 0.7123], ["Sc", 0.2696, 0.5622, 0.7737], ["O", 0.9462, 0.1894, 0.563], ["O", 0.5792, 0.1565, 0.7336], ["O", 0.91, 0.9636, 0.8541], ["O", 0.507, 0.9686, 0.5258], ["Sc", 0.2204, 0.6426, 0.5533], ["O", 0.6717, 0.9795, 0.8426], ["O", 0.3979, 0.6391, 0.8743], ["O", 0.323, 0.1426, 0.9053], ["Ta", 0.7088, 0.6689, 0.912], ["O", 0.496, 0.6176, 0.7886], ["O", 0.5339, 0.6803, 0.6506], ["Sc", 0.3135, 0.5082, 0.8797], ["Sc", 0.7879, 0.8729, 0.8554], ["O", 0.9631, 0.0897, 0.9202], ["Sc", 0.3881, 0.8686, 0.5477], ["O", 0.6363, 0.9972, 0.5977], ["Sc", 0.6218, 0.1411, 0.9366], ["O", 0.3476, 0.2854, 0.6868], ["O", 0.688, 0.3889, 0.6234], ["O", 0.2786, 0.3197, 0.5125], ["O", 0.3064, 0.0116, 0.8443], ["O", 0.6646, 0.7429, 0.9551], ["O", 0.095, 0.8512, 0.8237], ["O", 0.7514, 0.5947, 0.5837], ["O", 0.4724, 0.7969, 0.8245], ["Sc", 0.0308, 0.689, 0.6294], ["Ta", 0.071, 0.0101, 0.943], ["O", 0.4557, 0.7671, 0.9498], ["Sc", 0.6726, 0.6854, 0.6252], ["O", 0.1178, 0.1257, 0.5061], ["Sc", 0.9135, 0.9584, 0.713], ["Sc", 0.9666, 0.919, 0.8017], ["Sc", 0.8113, 0.6819, 0.7859], ["O", 0.8597, 0.3432, 0.5054], ["Ta", 0.019, 0.5616, 0.7624], ["O", 0.0141, 0.8866, 0.7475], ["O", 0.5622, 0.6912, 0.5787], ["O", 0.2373, 0.2293, 0.7931], ["O", 0.3408, 0.6727, 0.6498], ["O", 0.2601, 0.3761, 0.6236], ["O", 0.9756, 0.4559, 0.7319], ["Sc", 0.4179, 0.7553, 0.7724], ["O", 0.7647, 0.1513, 0.9555], ["O", 0.6041, 0.9646, 0.7428], ["O", 0.0227, 0.8229, 0.5976], ["O", 0.093, 0.1125, 0.9826], ["O", 0.9363, 0.6719, 0.7386], ["O", 0.2184, 0.9732, 0.9556], ["O", 0.7765, 0.0188, 0.5376], ["Sc", 0.2981, 0.3091, 0.5719], ["O", 0.8646, 0.4173, 0.9835], ["O", 0.5737, 0.1447, 0.6453], ["O", 0.2591, 0.9395, 0.559], ["O", 0.6074, 0.5397, 0.9713], ["Ta", 0.4384, 0.6508, 0.6092], ["O", 0.8258, 0.4127, 0.6813], ["O", 0.5103, 0.0651, 0.8106], ["O", 0.133, 0.6294, 0.7393], ["Sc", 0.1125, 0.886, 0.5563], ["O", 0.6752, 0.1897, 0.5712], ["O", 0.8199, 0.2009, 0.716], ["Sc", 0.3444, 0.7119, 0.9184], ["O", 0.8471, 0.8187, 0.8072], ["O", 0.6946, 0.1565, 0.8835], ["O", 0.9633, 0.8493, 0.6752], ["O", 0.7831, 0.3456, 0.9079], ["O", 0.003, 0.8944, 0.961], ["O", 0.9179, 0.6031, 0.6567], ["O", 0.3335, 0.4798, 0.8211], ["O", 0.2601, 0.1616, 0.5775], ["O", 0.1182, 0.2149, 0.8669], ["O", 0.1121, 0.3098, 0.5723], ["Sc", 0.9646, 0.3439, 0.5566], ["O", 0.7669, 0.5391, 0.7518], ["O", 0.3538, 0.7158, 0.5697], ["O", 0.8851, 0.1797, 0.8506], ["O", 0.1327, 0.658, 0.8645], ["Ta", 0.8751, 0.4312, 0.9299], ["Sc", 0.3733, 0.2849, 0.9134], ["Sc", 0.9976, 0.9481, 0.6304], ["Sc", 0.548, 0.4431, 0.9289], ["Sc", 0.2577, 0.1605, 0.8463], ["O", 0.1652, 0.7692, 0.5274], ["Sc", 0.7354, 0.9101, 0.6342], ["O", 0.0118, 0.085, 0.8038], ["O", 0.0398, 0.4445, 0.5197], ["O", 0.4444, 0.3112, 0.7724], ["O", 0.6785, 0.3578, 0.7337], ["Sc", 0.6299, 0.0658, 0.5367], ["O", 0.6368, 0.9826, 0.9433], ["O", 0.9755, 0.0632, 0.6762], ["Ta", 0.6194, 0.5456, 0.7721], ["O", 0.5119, 0.758, 0.7269], ["O", 0.7685, 0.9768, 0.6924], ["O", 0.4429, 0.4252, 0.8878], ["O", 0.7884, 0.7846, 0.5153], ["O", 0.3612, 0.4993, 0.6821], ["O", 0.9891, 0.4609, 0.8964], ["Sc", 0.049, 0.5387, 0.8516], ["O", 0.9877, 0.9383, 0.5281], ["Sc", 0.3164, 0.2763, 0.746], ["O", 0.1281, 0.0059, 0.8925], ["Sc", 0.1326, 0.4568, 0.6034], ["Sc", 0.5925, 0.2815, 0.7703], ["O", 0.6407, 0.6383, 0.4921], ["O", 0.266, 0.8226, 0.8865], ["O", 0.9427, 0.5883, 0.8089], ["O", 0.739, 0.7404, 0.7397], ["O", 0.4225, 0.3931, 0.9671], ["Sc", 0.0463, 0.767, 0.7154], ["O", 0.1189, 0.5068, 0.799], ["O", 0.5916, 0.43, 0.8007], ["O", 0.424, 0.9424, 0.5986], ["O", 0.6192, 0.773, 0.8817], ["Sc", 0.5944, 0.2736, 0.6108], ["Sc", 0.8155, 0.1231, 0.5808], ["O", 0.2381, 0.3533, 0.9317], ["Sc", 0.8041, 0.6496, 0.698], ["O", 0.4376, 0.5114, 0.6109], ["O", 0.3927, 0.0751, 0.65], ["Sc", 0.9812, 0.4497, 0.6699], ["Sc", 0.8024, 0.49, 0.6207], ["O", 0.369, 0.8393, 0.4905], ["O", 0.3341, 0.2932, 0.8542], ["O", 0.7338, 0.7737, 0.6668], ["Ta", 0.6448, 0.1204, 0.836], ["O", 0.5636, 0.2451, 0.8303], ["Sc", 0.5607, 0.8638, 0.9237], ["Sc", 0.4644, 0.1858, 0.6847], ["O", 0.1109, 0.612, 0.5915], ["O", 0.8272, 0.1945, 0.6322], ["Sc", 0.1065, 0.3341, 0.9023]]}, "structure_after_r2scan": {"lattice_angstrom": [[13.113, 0.0, 0.0], [0.0, 13.113, 0.0], [0.0, 0.0, 34.889]], "sites_fractional": [["In", 0.0158, 0.0228, 0.4786], ["In", 0.2247, 0.2131, 0.4738], ["In", 0.9503, 0.4415, 0.4711], ["In", 0.2418, 0.7484, 0.4748], ["In", 0.4668, 0.9544, 0.4689], ["In", 0.7505, 0.2481, 0.4793], ["In", 0.5445, 0.5514, 0.4601], ["In", 0.7442, 0.7377, 0.4617], ["Sb", 0.1185, 0.3616, 0.4242], ["Sb", 0.3713, 0.1146, 0.4269], ["Sb", 0.12, 0.8779, 0.4276], ["Sb", 0.3722, 0.6322, 0.423], ["Sb", 0.6317, 0.375, 0.4272], ["Sb", 0.8756, 0.1256, 0.4289], ["Sb", 0.6225, 0.8749, 0.4209], ["Sb", 0.882, 0.61, 0.4242], ["In", 0.994, 0.2419, 0.3761], ["In", 0.2457, 0.9959, 0.3773], ["In", 0.0028, 0.7514, 0.3777], ["In", 0.2487, 0.4956, 0.378], ["In", 0.4987, 0.2503, 0.3795], ["In", 0.7542, 0.0041, 0.3775], ["In", 0.4992, 0.7485, 0.3744], ["In", 0.7482, 0.4976, 0.3758], ["Sb", 0.125, 0.125, 0.3289], ["Sb", 0.375, 0.375, 0.3289], ["Sb", 0.125, 0.625, 0.3289], ["Sb", 0.375, 0.875, 0.3289], ["Sb", 0.625, 0.125, 0.3289], ["Sb", 0.875, 0.375, 0.3289], ["Sb", 0.625, 0.625, 0.3289], ["Sb", 0.875, 0.875, 0.3289], ["In", 0.0, 0.0, 0.2819], ["In", 0.25, 0.25, 0.2819], ["In", 0.0, 0.5, 0.2819], ["In", 0.25, 0.75, 0.2819], ["In", 0.5, 0.0, 0.2819], ["In", 0.75, 0.25, 0.2819], ["In", 0.5, 0.5, 0.2819], ["In", 0.75, 0.75, 0.2819], ["Sb", 0.125, 0.375, 0.2349], ["Sb", 0.375, 0.125, 0.2349], ["Sb", 0.125, 0.875, 0.2349], ["Sb", 0.375, 0.625, 0.2349], ["Sb", 0.625, 0.375, 0.2349], ["Sb", 0.875, 0.125, 0.2349], ["Sb", 0.625, 0.875, 0.2349], ["Sb", 0.875, 0.625, 0.2349], ["In", 0.0, 0.25, 0.1879], ["In", 0.25, 0.0, 0.1879], ["In", 0.0, 0.75, 0.1879], ["In", 0.25, 0.5, 0.1879], ["In", 0.5, 0.25, 0.1879], ["In", 0.75, 0.0, 0.1879], ["In", 0.5, 0.75, 0.1879], ["In", 0.75, 0.5, 0.1879], ["Sb", 0.125, 0.125, 0.1409], ["Sb", 0.375, 0.375, 0.1409], ["Sb", 0.125, 0.625, 0.1409], ["Sb", 0.375, 0.875, 0.1409], ["Sb", 0.625, 0.125, 0.1409], ["Sb", 0.875, 0.375, 0.1409], ["Sb", 0.625, 0.625, 0.1409], ["Sb", 0.875, 0.875, 0.1409], ["In", 0.9925, 0.007, 0.0946], ["In", 0.2396, 0.2615, 0.0923], ["In", 0.0011, 0.5037, 0.0892], ["In", 0.266, 0.7351, 0.0933], ["In", 0.4977, 0.0, 0.091], ["In", 0.7542, 0.2454, 0.0937], ["In", 0.4958, 0.5026, 0.0934], ["In", 0.7415, 0.7616, 0.0935], ["Sb", 0.127, 0.3836, 0.0365], ["Sb", 0.3785, 0.1496, 0.047], ["Sb", 0.1413, 0.8856, 0.0557], ["Sb", 0.373, 0.6067, 0.0393], ["Sb", 0.6321, 0.3809, 0.051], ["Sb", 0.8665, 0.1198, 0.0426], ["Sb", 0.6121, 0.8662, 0.0421], ["Sb", 0.8714, 0.6448, 0.0431], ["In", 0.9917, 0.2478, 0.996], ["In", 0.2273, 0.0423, 0.0099], ["In", 0.994, 0.7999, 0.0092], ["In", 0.2772, 0.463, 0.9782], ["In", 0.5052, 0.278, 0.9988], ["In", 0.7, 0.0299, 0.9981], ["In", 0.5381, 0.6887, 0.993], ["In", 0.7406, 0.5122, 0.0015], ["O", 0.2733, 0.7147, 0.8031], ["O", 0.8073, 0.7364, 0.8874], ["Sc", 0.5338, 0.669, 0.846], ["O", 0.7972, 0.5557, 0.9331], ["Sc", 0.6932, 0.6915, 0.5467], ["O", 0.3848, 0.1189, 0.7326], ["O", 0.1116, 0.0242, 0.602], ["O", 0.2819, 0.5767, 0.935], ["O", 0.5771, 0.9144, 0.6635], ["O", 0.8598, 0.9794, 0.607], ["O", 0.9055, 0.2803, 0.777], ["Sc", 0.2283, 0.6088, 0.6835], ["O", 0.5315, 0.2756, 0.9331], ["O", 0.7231, 0.1606, 0.7945], ["Ta", 0.4791, 0.0348, 0.7584], ["O", 0.527, 0.341, 0.6664], ["Ta", 0.3869, 0.3909, 0.6489], ["Sc", 0.0103, 0.0822, 0.8647], ["O", 0.5774, 0.1355, 0.9933], ["O", 0.6368, 0.1501, 0.4907], ["O", 0.9545, 0.4299, 0.6077], ["Sc", 0.4511, 0.3679, 0.8293], ["O", 0.2372, 0.4811, 0.5612], ["Ta", 0.9051, 0.1948, 0.6744], ["Sc", 0.19, 0.4501, 0.5094], ["Sc", 0.283, 0.035, 0.6044], ["O", 0.9694, 0.2959, 0.9377], ["O", 0.7401, 0.8067, 0.5897], ["Sc", 0.4569, 0.6324, 0.698], ["O", 0.003, 0.2941, 0.6758], ["Sc", 0.1017, 0.1554, 0.5643], ["O", 0.6756, 0.6367, 0.8107], ["Ta", 0.8846, 0.1542, 0.7972], ["Sc", 0.653, 0.4301, 0.6819], ["O", 0.225, 0.594, 0.4973], ["Ta", 0.5203, 0.0086, 0.6308], ["O", 0.4452, 0.9406, 0.8951], ["O", 0.1296, 0.7235, 0.6708], ["O", 0.3319, 0.6486, 0.7328], ["O", 0.1218, 0.5065, 0.6608], ["Sc", 0.8439, 0.8925, 0.5518], ["Sc", 0.2936, 0.9895, 0.9033], ["Sc", 0.7148, 0.0784, 0.731], ["Ta", 0.1973, 0.765, 0.8442], ["Sc", 0.2135, 0.3719, 0.8133], ["Sc", 0.826, 0.3776, 0.7374], ["O", 0.7124, 0.5691, 0.6622], ["O", 0.1613, 0.4348, 0.8653], ["O", 0.2515, 0.414, 0.7574], ["O", 0.6071, 0.5698, 0.8917], ["Sc", 0.4351, 0.9376, 0.8376], ["O", 0.5661, 0.5358, 0.7198], ["O", 0.4382, 0.3068, 0.5998], ["O", 0.4029, 0.9208, 0.771], ["O", 0.8491, 0.0375, 0.7619], ["Sc", 0.8359, 0.1936, 0.9112], ["Sc", 0.6387, 0.8324, 0.7123], ["Sc", 0.2691, 0.5608, 0.7742], ["O", 0.9463, 0.1894, 0.5616], ["O", 0.5749, 0.1583, 0.7345], ["O", 0.9062, 0.9594, 0.8558], ["O", 0.5052, 0.9705, 0.5257], ["Sc", 0.2186, 0.6426, 0.5539], ["O", 0.6695, 0.9791, 0.8436], ["O", 0.3928, 0.64, 0.8749], ["O", 0.3192, 0.1418, 0.9053], ["Ta", 0.7037, 0.6666, 0.9125], ["O", 0.4928, 0.6163, 0.7885], ["O", 0.5332, 0.6807, 0.6505], ["Sc", 0.3062, 0.51, 0.8801], ["Sc", 0.7836, 0.8697, 0.8565], ["O", 0.9605, 0.0906, 0.9213], ["Sc", 0.3867, 0.8697, 0.5479], ["O", 0.6354, 0.9992, 0.5978], ["Sc", 0.6154, 0.1387, 0.9369], ["O", 0.3469, 0.2867, 0.6871], ["O", 0.6887, 0.3898, 0.6241], ["O", 0.2768, 0.3203, 0.5126], ["O", 0.3008, 0.0097, 0.8445], ["O", 0.6625, 0.7428, 0.9553], ["O", 0.091, 0.8393, 0.8257], ["O", 0.7537, 0.5956, 0.5848], ["O", 0.4697, 0.7955, 0.8245], ["Sc", 0.0287, 0.6913, 0.63], ["Ta", 0.0681, 0.0102, 0.944], ["O", 0.4529, 0.7671, 0.9505], ["Sc", 0.6717, 0.6847, 0.6255], ["O", 0.1187, 0.1261, 0.5058], ["Sc", 0.9091, 0.9561, 0.7136], ["Sc", 0.9662, 0.9119, 0.8042], ["Sc", 0.8086, 0.6808, 0.7861], ["O", 0.8597, 0.3445, 0.5052], ["Ta", 0.0173, 0.5624, 0.763], ["O", 0.0085, 0.8852, 0.7489], ["O", 0.5623, 0.6891, 0.5787], ["O", 0.2332, 0.2289, 0.7934], ["O", 0.3402, 0.6739, 0.6498], ["O", 0.2595, 0.3756, 0.6236], ["O", 0.9728, 0.4558, 0.7332], ["Sc", 0.4166, 0.7551, 0.772], ["O", 0.7601, 0.1476, 0.9555], ["O", 0.6008, 0.9662, 0.7427], ["O", 0.0214, 0.8252, 0.5983], ["O", 0.0923, 0.1136, 0.9833], ["O", 0.9347, 0.672, 0.7387], ["O", 0.2164, 0.9735, 0.9563], ["O", 0.7749, 0.0193, 0.5375], ["Sc", 0.2973, 0.3096, 0.5719], ["O", 0.8656, 0.4162, 0.9848], ["O", 0.5723, 0.1455, 0.6455], ["O", 0.2577, 0.9408, 0.5596], ["O", 0.6007, 0.5423, 0.9714], ["Ta", 0.4378, 0.6512, 0.6092], ["O", 0.8248, 0.4124, 0.6822], ["O", 0.5068, 0.0639, 0.811], ["O", 0.1315, 0.6297, 0.7401], ["Sc", 0.1114, 0.8874, 0.5569], ["O", 0.6747, 0.1913, 0.5712], ["O", 0.8099, 0.2037, 0.7142], ["Sc", 0.3411, 0.7112, 0.9197], ["O", 0.8437, 0.817, 0.8086], ["O", 0.6887, 0.1567, 0.8843], ["O", 0.9631, 0.849, 0.6758], ["O", 0.7806, 0.3431, 0.9094], ["O", 0.0002, 0.8952, 0.9623], ["O", 0.9177, 0.602, 0.6576], ["O", 0.3301, 0.4797, 0.8219], ["O", 0.2588, 0.162, 0.5775], ["O", 0.1147, 0.2119, 0.8678], ["O", 0.1111, 0.3101, 0.5724], ["Sc", 0.9646, 0.3439, 0.5572], ["O", 0.7643, 0.5413, 0.752], ["O", 0.3534, 0.7163, 0.5696], ["O", 0.8808, 0.176, 0.8513], ["O", 0.1433, 0.6484, 0.866], ["Ta", 0.8733, 0.4281, 0.931], ["Sc", 0.3684, 0.2848, 0.9137], ["Sc", 0.9959, 0.9505, 0.6311], ["Sc", 0.5414, 0.4442, 0.9294], ["Sc", 0.2539, 0.1596, 0.8465], ["O", 0.1645, 0.7698, 0.5283], ["Sc", 0.7332, 0.9106, 0.6337], ["O", 0.0073, 0.0781, 0.8052], ["O", 0.0387, 0.4457, 0.5204], ["O", 0.4392, 0.3115, 0.7734], ["O", 0.6753, 0.3624, 0.7356], ["Sc", 0.6285, 0.0671, 0.5368], ["O", 0.6304, 0.9817, 0.9439], ["O", 0.969, 0.0636, 0.6772], ["Ta", 0.617, 0.5434, 0.7721], ["O", 0.5115, 0.7581, 0.7267], ["O", 0.7644, 0.9747, 0.6927], ["O", 0.4362, 0.4258, 0.8887], ["O", 0.7898, 0.7842, 0.5155], ["O", 0.3602, 0.4995, 0.6819], ["O", 0.9841, 0.4619, 0.8969], ["Sc", 0.0475, 0.5378, 0.8521], ["O", 0.9872, 0.9404, 0.5283], ["Sc", 0.3118, 0.2756, 0.7461], ["O", 0.1236, 0.0035, 0.8934], ["Sc", 0.1309, 0.4571, 0.6042], ["Sc", 0.5878, 0.2829, 0.7715], ["O", 0.6416, 0.6385, 0.4926], ["O", 0.2645, 0.8218, 0.8874], ["O", 0.9416, 0.5897, 0.8094], ["O", 0.7397, 0.7439, 0.7398], ["O", 0.4198, 0.3958, 0.9678], ["Sc", 0.0456, 0.7671, 0.7163], ["O", 0.1169, 0.5064, 0.7995], ["O", 0.5872, 0.4301, 0.802], ["O", 0.4235, 0.9449, 0.598], ["O", 0.6154, 0.7702, 0.8819], ["Sc", 0.5943, 0.2753, 0.6111], ["Sc", 0.8153, 0.1238, 0.5803], ["O", 0.2342, 0.3535, 0.9324], ["Sc", 0.8035, 0.6522, 0.6981], ["O", 0.435, 0.5118, 0.6108], ["O", 0.3918, 0.0758, 0.6502], ["Sc", 0.9823, 0.4494, 0.6716], ["Sc", 0.8043, 0.4907, 0.622], ["O", 0.3674, 0.8415, 0.4907], ["O", 0.3303, 0.2921, 0.8545], ["O", 0.7328, 0.7744, 0.6667], ["Ta", 0.6401, 0.1194, 0.8366], ["O", 0.5589, 0.2441, 0.8308], ["Sc", 0.5562, 0.863, 0.9234], ["Sc", 0.4625, 0.1864, 0.685], ["O", 0.1102, 0.6129, 0.5929], ["O", 0.8311, 0.1978, 0.6307], ["Sc", 0.1034, 0.3317, 0.9029]]}, "definitions": "The barrier for holes is the channel's valence edge less the insulator's, and that for electrons is the insulator's conduction edge less the channel's. By our own rule, the glass's valence edge passes over one filled level for every 20 anions, which in oxides usually puts it 0.2 to 0.7 eV under the highest, and with nitrogen can put it further. Its conduction edge passes over up to as many empty levels that are spread over fewer than ten atoms.", "notes_on_the_results": {"caveats": ["The channel has next to no gap in this calculation, and any that the real one has would lower the barrier for electrons."]}, "run_times": ["r²SCAN and HSE06 on the channel's crystal in our DFT code (8 atoms): 59 s on 16 vCPUs (AMD EPYC).", "melt, quench and vibrations of the glass with PET-MAD, 6 runs (108 atoms): 968 to 3,310 s each on 4 vCPUs (AMD EPYC, Intel Xeon).", "r²SCAN relaxation of the glass in our DFT code, 6 runs (108 atoms): 245 to 1,300 s each on 16 vCPUs (AMD EPYC, Intel Xeon).", "levels of the glass in our DFT code, once with HSE06 and twice with dielectric-dependent PBE0, 6 runs (108 atoms): 256 to 630 s each on 16 vCPUs (AMD EPYC, Intel Xeon).", "melt and quench of the insulator on the channel with PET-MAD, 10 runs (278 atoms): 1,258 to 1,585 s each on 16 vCPUs (AMD EPYC).", "r²SCAN relaxation of the stack in our DFT code, 10 runs (278 atoms): 503 to 849 s each on 16 vCPUs (AMD EPYC, Intel Xeon)."]}